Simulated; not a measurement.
{"formula": "CsBa2Ta3O10", "space_group": "P4/mmm", "property": "point defect", "of": {"defect": "N on O's site", "site": ["O", "2e", 0, 0.5, 0.5]}, "method": {"name": "HSE06 supercell at one k-point, with the atoms held where r²SCAN left them after a search in PBEsol, and corrected for its size", "program": "VASP 6.6.1, with our DFT code for the band gap and the permittivities, and pydefect 0.10.1 for the correction"}, "notes": ["VASP then ran HSE06 on three of the defect's structures and on the perfect cell, with the atoms held. Those are the states that were stable in r²SCAN or might become so, and the hybrid hasn't tested any other charge. The valence-band top is the perfect cell's highest level, moved by r²SCAN's step from its k-point to the true top, and the gap of 3.4 eV is HSE06's by our DFT code. These values leave out spin–orbit coupling, which hardly changes the ground state's gap.", "Only the nearest neighbours are listed, so longer bonds may be left out.", "In such a compound of Ta, HSE06's gap may be too wide as well as too narrow, and the levels' depths err with it.", "The remaining notes are on the crystal's structure and ground state.", "The gap in r²SCAN is typically 20 to 30% too narrow, by our tests."], "caution": "Some of these results are doubtful; see the notes after them.", "structure": {"cell": {"a": 3.963, "c": 15.901}, "sites": [["Cs", "1a", 0, 0, 0], ["Ba", "2g", 0, 0, 0.3566], ["Ta", "1d", 0.5, 0.5, 0.5], ["Ta", "2h", 0.5, 0.5, 0.2109], ["O", "2e", 0, 0.5, 0.5], ["O", "2h", 0.5, 0.5, 0.1001], ["O", "2h", 0.5, 0.5, 0.376], ["O", "4i", 0, 0.5, 0.2357]], "relaxed_in": "r²SCAN", "starting_structure": "a calculated one, made by putting other elements into a structure from the Materials Project or the Crystallography Open Database and relaxing it with the learned potential PET-OMat"}, "values": {"host_band_gap_eV": 3.38, "stable_charges": [0, -1], "further_charges_may_be_stable": true, "transition_levels": [{"charges": "0/-1", "above_valence_band_eV": 1.4, "below_conduction_band_eV": 1.98}]}, "ground_state": {"method": "r²SCAN", "program": "our DFT code", "energy_above_hull_meV_per_atom": 0, "magnetic_order": "none"}, "notes_on_the_results": {"notes": ["Charges from +1 to −1 were calculated, in a supercell of 128 atoms whose images lie 11.2 Å apart. There, at one mean-value k-point, away from Γ, VASP relaxed ten defect structures with PBEsol, and then, with r²SCAN, the best at each charge that the defect held. A relaxation stops, often at its first step in the second functional, once it is predicted to gain under 4 meV more in the first or 8 meV in the second, and that gain is counted. One that runs out of steps may have up to 50 meV left. The size correction (after Kumagai and Oba) uses a static permittivity of 15 to 35 by axis. Of three sites it is on the one that is lowest at a charge of −1, by 0.57 and 1.12 eV in PBEsol. Its other charges were started only there, and on another site its levels may differ. Of the four sites that O has, only three were calculated.", "The study in r²SCAN has these doubts. At a charge of +1, but for the move of the valence-band top to HSE06's, holes are bound hardly more deeply than in the perfect crystal, if at all, and may lie on the host. So that charge isn't counted. Whether a charge more positive than 0 is stable isn't known, since that turns on an energy that this method can't give. The hybrid ran only on its structures, so a level beside a charge of +1 isn't settled here either.", "As the Fermi level rises through the gap, the defect's charge goes from 0 to −1. (0/−1) lies 1.40 eV above the valence-band top and 1.98 eV below the conduction-band bottom. No positive state was found to be stable in the gap (though the crossing (+1/0) lies only 0.03 eV inside the valence band).", "Counting from the valence-band top, the study from r²SCAN's energies, in the same gap, has (+1/0) at 0.35 eV; (0/−1) at 1.49 eV. Not all of that study's levels are settled.", "At a charge of −1, it has 2 Ta at 1.92 Å, where O had 2 Ta at 1.98 Å. At a charge of 0, with one unpaired electron and 55% of the atoms' spin on one N, it has 2 Ta at 2.01 Å, where O had 2 Ta at 1.98 Å.", "At a charge of +1, HSE06 leaves a force of 1.1 eV/Å, net of any in the perfect cell, on an atom of a localised state that misses being stable by 0.03 eV, so that state might gain up to some tenths of an eV by relaxing."], "on_the_method": {"known_error": "Only two deep acceptors' levels were checked, which were 0.06 and 0.13 eV deeper than measured."}}, "run_times": {"this_property": ["Our DFT code, HSE06 single point with band energies (16 atoms, 36 k-points, bands at 3 k-points): 77 s on 16 vCPUs (Intel Xeon).", "Our DFT code, r²SCAN single point with band energies (16 atoms, 98 k-points, bands at 4 k-points): 19 s on 4 vCPUs (Intel Xeon).", "Our DFT code, r²SCAN DFPT Γ-point phonons, permittivity and Born charges with their ground state (16 atoms, 64 k-points, further k-points of its own for the field's response): 50 s on 16 vCPUs (Intel Xeon).", "pydefect, finite-size charge corrections, 12 runs: 2 to 4 s each on 4 vCPUs, summing to 31 s.", "Its runs, timed or not, include those on the perfect crystal, and the semilocal search for the defect's structures."]}}